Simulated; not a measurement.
{"formula": "MnHfTe4", "space_group": "P2/m", "property": "magnetic moments under pressure", "method": {"name": "r²SCAN+rVV10, from cells of slightly less and more volume with the shape and atoms relaxed, at 0 K", "program": "dft", "known_error": "In our tests of r²SCAN on three strongly magnetic metals, the net moment's fall with pressure was within 12% of the measured one in two of them, but three times too small in YFe₂, and in 29 crystals whose d ln m/d ln V was 1 or more, another meta-GGA found no magnetic order in half, and typically differed by a factor of two in the rest."}, "notes": ["Its molecules, chains or layers are only weakly bound to one another, so the modulus, and any slope per GPa, is rough.", "The values leave out spin–orbit coupling.", "The remaining notes are on the crystal's structure and ground state.", "r²SCAN+rVV10 can give a metal moments that are too large, or that the real one lacks, and can choose the wrong order."], "structure": {"cell": {"a": 6.734, "b": 3.945, "c": 6.532, "beta": 91.16}, "sites": [["Mn", "1a", 0, 0, 0], ["Hf", "1e", 0.5, 0.5, 0], ["Te", "2m", 0.3232, 0, 0.7347], ["Te", "2n", 0.1565, 0.5, 0.2463]], "relaxed_in": "r²SCAN+rVV10", "starting_structure": "a calculated one from the Alexandria database"}, "values": {"log_moment_slope_with_log_volume": 0.41, "hydrostatic_bulk_modulus_GPa": 26.5}, "ground_state": {"method": "r²SCAN+rVV10", "program": "dft", "energy_above_hull_meV_per_atom": 50, "magnetic_order": "ferromagnetic"}, "notes_on_the_results": {"notes": ["With 2% less and more volume (steps of 0.02 in ln V), and the shape and atoms relaxed, in the same magnetic order, the pressure changes by +0.58 and −0.48 GPa, which is a bulk modulus of 26.5 GPa. Each 1% of volume changes a by 0.11%, b by 0.14% and c by 0.76%, and the angles too.", "The integral of the spin density's size, which is 0.79 μB per atom, changes by −0.98% when squeezed and by +0.67% when stretched, so d ln m/d ln V is 0.41. The net moment changes by +0.018 and +0.003 μB per formula unit."]}, "run_times": {"this_property": ["r²SCAN+rVV10 relaxation in a fixed cell, 9 runs (6 atoms, 512 k-points, spin-polarised): from 14 s (1 step) to 1.9 min (4 steps) on 16 vCPUs, summing to 5.8 min."]}}